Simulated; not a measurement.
{"material": "amorphous Ta₂Ti₂O₉ on GaSb", "family": "amorphous insulators on silicon, germanium and other cubic channels", "design": {"channel": "GaSb", "host": "Ta", "guest": "Ti", "share": 0.5, "nitrogen": 0}, "what": "one periodic stack of amorphous Ta₂Ti₂O₉ and GaSb(001), with two interfaces", "formula": "Ga48Ta24Ti24O120Sb40", "method": "A stack is periodic, with two abrupt interfaces on GaSb(001), and has no native oxide, interlayer, hydrogen or fixed charge. Both of the channel's faces end in Ga. The insulator has just enough extra anions to take the electrons of the faces' cut bonds. The insulator was melted and quenched between the faces by the learned potential PET-MAD, with every mass set to 25 u, under restraints that keep the channel whole, its back bonds free of anions, the anions apart and the film unpolarised. Then r²SCAN relaxed it for up to about eight steps at one k-point, with the channel's inner planes held, and lined up the two sides by the potentials at their atoms. The insulator's edges are medians over 6 cells of the glass alone, which PET-MAD quenched and r²SCAN relaxed. They are from PBE0 with 1/ε∞ of exact exchange, in one snapshot of PET-MAD's zero-point and 300 K vibrations. The channel's edges are HSE06's at r²SCAN's lattice, with the valence edge raised as spin–orbit coupling raises r²SCAN's. The code is our DFT code, but for the channel's lattice and spin–orbit shift and the glass's ε∞, which are VASP's.", "check_against_measurements": {"summary": "This method failed its check, against internal photoemission from one group on 12 channels and photoemission from seven groups on silicon. Between channels, a change in the insulator's conduction edge over the channel's valence edge was 0.68 eV off (root mean square), where 0.5 was allowed and predicting no change gives 0.70. A change of insulator was 0.69 eV off for electrons, against 0.64, and 0.87 for holes, against 0.92. Without silica, both were about twice as far off as predicting no change. Against internal photoemission, the conduction edges of insulators other than silica lay 0.5 eV too low on silicon, on average, and 0.5 eV too high on germanium. Barriers for holes were 0.7 eV too high on average, and Al₂O₃'s and HfO₂'s on silicon 0.9 to 2.3 eV too high. Nine of the alloy channels weren't compared, SiGe among them. The channel's gap, which the barrier for electrons subtracts, is unchecked, as are the density, the permittivity and the bonds.", "properties": {}}, "caveats": ["The potential feels no long-range field, and it sets where the ions near the interface end up, and so the interface's dipole. Melting eight pairs again in r²SCAN moved their mean barriers by up to 0.7 eV, and the standard errors leave that out.", "A stack has a gap if r²SCAN gives it over 0.3 eV at its one k-point. The others are averaged in, and the mean is unsound if they are the majority.", "By our own rule, a cell is partly crystallised if its cations' strongest Bragg peak is over half a perfect crystal's. Glassy ones have 0.15 to 0.4 of it, and some lie between.", "The hybrid's gaps of these glasses can miss those of real films by about 2 eV either way. Silica's is 9.9 eV against a measured 8.9 (Afanas'ev and Stesmans, 2000)."], "this_stack": {"electron_barrier_ev": 1.032, "hole_barrier_ev": 3.603, "r2scan_gap_at_one_k_point_ev": 1.041}, "mean_of_all_stacks": {"electron_barrier_ev": 1.053, "hole_barrier_ev": 3.582, "percent_with_a_gap": 100.0}, "partly_crystallised": false, "strongest_bragg_peak_of_the_cations": 0.164, "mean_atom_of_the_channel_faces": {"bonds_to_insulator_anions": 2.0, "bonds_to_insulator_cations": 0.0, "bonds_along_the_face": 0.0, "share_with_under_four_bonds": 0.125}, "largest_force_left_ev_angstrom": 0.172, "quench_ps": 13.8, "structure_from_learned_potential": {"lattice_angstrom": [[12.272, 0.0, 0.0], [0.0, 12.272, 0.0], [0.0, 0.0, 33.712]], "sites_fractional": [["Ga", 0.9965, 0.0502, 0.4634], ["Ga", 0.2179, 0.2206, 0.4392], ["Ga", 0.0175, 0.5438, 0.458], ["Ga", 0.2079, 0.7269, 0.437], ["Ga", 0.5221, 0.0349, 0.4557], ["Ga", 0.719, 0.2312, 0.4564], ["Ga", 0.5117, 0.5276, 0.4536], ["Ga", 0.7018, 0.7285, 0.4607], ["Sb", 0.1133, 0.3861, 0.4102], ["Sb", 0.3793, 0.122, 0.4061], ["Sb", 0.1099, 0.8953, 0.4088], ["Sb", 0.3762, 0.6295, 0.4056], ["Sb", 0.6253, 0.3829, 0.4115], ["Sb", 0.8672, 0.132, 0.4094], ["Sb", 0.6179, 0.8784, 0.4121], ["Sb", 0.8628, 0.6335, 0.4141], ["Ga", 0.9986, 0.2512, 0.3641], ["Ga", 0.2481, 0.9942, 0.3627], ["Ga", 0.9969, 0.7528, 0.3657], ["Ga", 0.2497, 0.4975, 0.3637], ["Ga", 0.5028, 0.2571, 0.3645], ["Ga", 0.7494, 0.9958, 0.3653], ["Ga", 0.5017, 0.7556, 0.3632], ["Ga", 0.7535, 0.5014, 0.3656], ["Sb", 0.125, 0.125, 0.3185], ["Sb", 0.375, 0.375, 0.3185], ["Sb", 0.125, 0.625, 0.3185], ["Sb", 0.375, 0.875, 0.3185], ["Sb", 0.625, 0.125, 0.3185], ["Sb", 0.875, 0.375, 0.3185], ["Sb", 0.625, 0.625, 0.3185], ["Sb", 0.875, 0.875, 0.3185], ["Ga", 0.0, 0.0, 0.273], ["Ga", 0.25, 0.25, 0.273], ["Ga", 0.0, 0.5, 0.273], ["Ga", 0.25, 0.75, 0.273], ["Ga", 0.5, 0.0, 0.273], ["Ga", 0.75, 0.25, 0.273], ["Ga", 0.5, 0.5, 0.273], ["Ga", 0.75, 0.75, 0.273], ["Sb", 0.125, 0.375, 0.2275], ["Sb", 0.375, 0.125, 0.2275], ["Sb", 0.125, 0.875, 0.2275], ["Sb", 0.375, 0.625, 0.2275], ["Sb", 0.625, 0.375, 0.2275], ["Sb", 0.875, 0.125, 0.2275], ["Sb", 0.625, 0.875, 0.2275], ["Sb", 0.875, 0.625, 0.2275], ["Ga", 0.0, 0.25, 0.182], ["Ga", 0.25, 0.0, 0.182], ["Ga", 0.0, 0.75, 0.182], ["Ga", 0.25, 0.5, 0.182], ["Ga", 0.5, 0.25, 0.182], ["Ga", 0.75, 0.0, 0.182], ["Ga", 0.5, 0.75, 0.182], ["Ga", 0.75, 0.5, 0.182], ["Sb", 0.125, 0.125, 0.1365], ["Sb", 0.375, 0.375, 0.1365], ["Sb", 0.125, 0.625, 0.1365], ["Sb", 0.375, 0.875, 0.1365], ["Sb", 0.625, 0.125, 0.1365], ["Sb", 0.875, 0.375, 0.1365], ["Sb", 0.625, 0.625, 0.1365], ["Sb", 0.875, 0.875, 0.1365], ["Ga", 0.9938, 0.0059, 0.0912], ["Ga", 0.2488, 0.2503, 0.0938], ["Ga", 0.9955, 0.5018, 0.0877], ["Ga", 0.2462, 0.7527, 0.0899], ["Ga", 0.5006, 0.0013, 0.0891], ["Ga", 0.751, 0.2513, 0.089], ["Ga", 0.4934, 0.5089, 0.0914], ["Ga", 0.7463, 0.7532, 0.0867], ["Sb", 0.1214, 0.3589, 0.0477], ["Sb", 0.377, 0.1391, 0.0475], ["Sb", 0.1157, 0.8789, 0.0463], ["Sb", 0.3768, 0.6373, 0.0435], ["Sb", 0.6225, 0.3895, 0.0475], ["Sb", 0.885, 0.1343, 0.043], ["Sb", 0.6179, 0.8808, 0.0397], ["Sb", 0.8711, 0.6283, 0.0389], ["Ga", 0.0489, 0.2136, 0.9879], ["Ga", 0.2407, 0.0156, 0.0079], ["Ga", 0.9673, 0.7908, 0.997], ["Ga", 0.2654, 0.4796, 0.0102], ["Ga", 0.4789, 0.2909, 0.0028], ["Ga", 0.7751, 0.9898, 0.0005], ["Ga", 0.5125, 0.7396, 0.9898], ["Ga", 0.7019, 0.5393, 0.9974], ["O", 0.3367, 0.0798, 0.6555], ["O", 0.7638, 0.7934, 0.5031], ["O", 0.5634, 0.5625, 0.7851], ["Ti", 0.5327, 0.2111, 0.8249], ["O", 0.1345, 0.2994, 0.9492], ["O", 0.2515, 0.5861, 0.7352], ["Ta", 0.6227, 0.3137, 0.6759], ["O", 0.2366, 0.6333, 0.8663], ["O", 0.0897, 0.3769, 0.8358], ["O", 0.6534, 0.5809, 0.6341], ["O", 0.4549, 0.002, 0.5037], ["O", 0.6293, 0.1052, 0.7973], ["O", 0.9384, 0.3032, 0.7958], ["O", 0.0946, 0.5493, 0.5801], ["O", 0.0067, 0.6433, 0.7502], ["O", 0.1356, 0.9664, 0.6584], ["O", 0.8656, 0.7197, 0.878], ["Ta", 0.6137, 0.1347, 0.9252], ["O", 0.1573, 0.5382, 0.7962], ["Ti", 0.0659, 0.4379, 0.5458], ["O", 0.0044, 0.9178, 0.488], ["O", 0.1575, 0.5202, 0.9741], ["O", 0.5516, 0.2317, 0.96], ["O", 0.7397, 0.8, 0.6685], ["Ti", 0.0059, 0.9171, 0.541], ["Ta", 0.0544, 0.0881, 0.6734], ["Ta", 0.5237, 0.0348, 0.5513], ["Ti", 0.2999, 0.4745, 0.7766], ["Ta", 0.325, 0.2249, 0.6787], ["Ti", 0.8161, 0.3871, 0.9237], ["Ti", 0.1475, 0.6771, 0.758], ["Ta", 0.7747, 0.676, 0.6343], ["O", 0.186, 0.7694, 0.798], ["Ti", 0.4227, 0.7073, 0.6462], ["O", 0.3786, 0.3953, 0.9785], ["O", 0.8608, 0.8096, 0.7403], ["Ti", 0.8865, 0.2776, 0.6232], ["O", 0.7678, 0.0289, 0.7346], ["O", 0.104, 0.7542, 0.6364], ["O", 0.35, 0.5765, 0.9345], ["Ti", 0.5373, 0.4925, 0.8364], ["Ti", 0.7055, 0.0013, 0.8298], ["O", 0.165, 0.1105, 0.9733], ["O", 0.8366, 0.4594, 0.8773], ["O", 0.6136, 0.8917, 0.7388], ["Ta", 0.5288, 0.5114, 0.6053], ["O", 0.9581, 0.1589, 0.9472], ["O", 0.5211, 0.0158, 0.9325], ["O", 0.2871, 0.6797, 0.6689], ["O", 0.5538, 0.0273, 0.6813], ["O", 0.86, 0.8816, 0.9825], ["O", 0.8661, 0.4874, 0.7558], ["O", 0.6827, 0.6583, 0.729], ["O", 0.8261, 0.1858, 0.5799], ["Ti", 0.3421, 0.4967, 0.5246], ["O", 0.1432, 0.2116, 0.6784], ["Ta", 0.8529, 0.6405, 0.7408], ["O", 0.2049, 0.4428, 0.5242], ["Ta", 0.4327, 0.9634, 0.6539], ["O", 0.0491, 0.7789, 0.5557], ["Ta", 0.3869, 0.93, 0.9259], ["O", 0.3378, 0.9382, 0.9778], ["O", 0.9017, 0.9582, 0.9046], ["O", 0.5676, 0.3559, 0.8189], ["O", 0.2981, 0.1624, 0.7304], ["O", 0.9776, 0.0409, 0.7173], ["O", 0.5845, 0.6418, 0.481], ["O", 0.4168, 0.4446, 0.4838], ["O", 0.4422, 0.9114, 0.8675], ["O", 0.4131, 0.4783, 0.7328], ["Ti", 0.1048, 0.3792, 0.6841], ["O", 0.3433, 0.9036, 0.7037], ["O", 0.2757, 0.8236, 0.9053], ["O", 0.719, 0.0576, 0.8786], ["Ta", 0.9666, 0.8257, 0.898], ["Ti", 0.3679, 0.9388, 0.7577], ["Ta", 0.893, 0.2462, 0.5373], ["O", 0.4709, 0.2617, 0.6798], ["O", 0.9572, 0.1391, 0.6371], ["O", 0.1536, 0.5122, 0.6657], ["O", 0.4625, 0.6875, 0.8594], ["O", 0.2908, 0.0458, 0.9096], ["Ti", 0.1432, 0.9018, 0.8126], ["O", 0.4688, 0.0428, 0.7545], ["O", 0.4072, 0.4258, 0.57], ["O", 0.8694, 0.9208, 0.5593], ["O", 0.0318, 0.9279, 0.7814], ["O", 0.903, 0.6422, 0.6069], ["Ta", 0.3603, 0.4217, 0.9207], ["O", 0.9443, 0.4029, 0.9515], ["O", 0.3143, 0.2633, 0.6204], ["O", 0.6391, 0.8715, 0.83], ["O", 0.2569, 0.9903, 0.7903], ["Ti", 0.1386, 0.15, 0.5287], ["O", 0.3413, 0.2643, 0.9156], ["Ta", 0.2042, 0.823, 0.669], ["O", 0.9706, 0.5484, 0.8268], ["O", 0.8028, 0.6538, 0.7973], ["O", 0.3341, 0.841, 0.6328], ["O", 0.9844, 0.4803, 0.5056], ["O", 0.8357, 0.9749, 0.8069], ["O", 0.7231, 0.4569, 0.9525], ["O", 0.5257, 0.8218, 0.6574], ["Ti", 0.5219, 0.6799, 0.5365], ["O", 0.2741, 0.2075, 0.5402], ["O", 0.5707, 0.373, 0.625], ["O", 0.4935, 0.6774, 0.7038], ["O", 0.393, 0.186, 0.8137], ["O", 0.7586, 0.2905, 0.6517], ["O", 0.928, 0.1616, 0.8626], ["O", 0.6187, 0.1349, 0.4728], ["O", 0.9845, 0.3515, 0.6548], ["O", 0.3846, 0.4994, 0.8168], ["O", 0.6686, 0.0043, 0.5491], ["Ti", 0.0386, 0.232, 0.8335], ["Ti", 0.3733, 0.2704, 0.5734], ["Ti", 0.0839, 0.4449, 0.9392], ["O", 0.2686, 0.3694, 0.6903], ["O", 0.7386, 0.0678, 0.9535], ["Ti", 0.0417, 0.6797, 0.5945], ["O", 0.6081, 0.636, 0.9779], ["O", 0.5665, 0.8146, 0.5398], ["O", 0.1366, 0.6282, 0.4646], ["O", 0.217, 0.4355, 0.8958], ["Ta", 0.3514, 0.6938, 0.8988], ["O", 0.6412, 0.2054, 0.7169], ["O", 0.4522, 0.779, 0.9399], ["O", 0.73, 0.7639, 0.5914], ["O", 0.429, 0.8306, 0.7861], ["O", 0.666, 0.5633, 0.8522], ["O", 0.4211, 0.5371, 0.6504], ["O", 0.4749, 0.4434, 0.8875], ["Ta", 0.861, 0.1141, 0.9096], ["O", 0.5495, 0.1864, 0.8762], ["O", 0.0242, 0.7753, 0.9445], ["O", 0.4687, 0.9775, 0.5989], ["O", 0.0417, 0.5485, 0.8997], ["O", 0.4656, 0.6681, 0.5963], ["O", 0.3805, 0.6409, 0.5228], ["Ti", 0.2679, 0.1864, 0.7826], ["O", 0.7933, 0.2891, 0.4992], ["Ta", 0.892, 0.9497, 0.7552], ["O", 0.1228, 0.1643, 0.7977], ["Ta", 0.5483, 0.5502, 0.7324], ["Ta", 0.818, 0.5946, 0.8483], ["O", 0.1407, 0.1277, 0.4723], ["O", 0.137, 0.1899, 0.8762], ["O", 0.1533, 0.7861, 0.7191], ["Ta", 0.6155, 0.0604, 0.7339], ["O", 0.4932, 0.182, 0.5633], ["O", 0.5882, 0.5486, 0.556], ["Ti", 0.291, 0.5276, 0.685], ["Ti", 0.4991, 0.8203, 0.8342], ["Ta", 0.2173, 0.1772, 0.9212], ["O", 0.9219, 0.3663, 0.5773], ["O", 0.263, 0.3337, 0.7785], ["O", 0.9565, 0.123, 0.5114], ["Ta", 0.6216, 0.7841, 0.7027], ["O", 0.0741, 0.8645, 0.8618], ["O", 0.069, 0.4045, 0.735], ["O", 0.8497, 0.6253, 0.6848], ["O", 0.6328, 0.4391, 0.7065], ["O", 0.1117, 0.0273, 0.5552], ["Ti", 0.7337, 0.8596, 0.5489], ["Ta", 0.13, 0.523, 0.8563], ["O", 0.0625, 0.2768, 0.5401], ["O", 0.7601, 0.2429, 0.914], ["Ta", 0.9926, 0.4378, 0.783]]}, "structure_after_r2scan": {"lattice_angstrom": [[12.272, 0.0, 0.0], [0.0, 12.272, 0.0], [0.0, 0.0, 33.712]], "sites_fractional": [["Ga", 0.0075, 0.0729, 0.4653], ["Ga", 0.2283, 0.2184, 0.4429], ["Ga", 0.0111, 0.5173, 0.4578], ["Ga", 0.1937, 0.714, 0.4433], ["Ga", 0.5188, 0.0251, 0.4556], ["Ga", 0.7069, 0.225, 0.4635], ["Ga", 0.5232, 0.5244, 0.4507], ["Ga", 0.7169, 0.7248, 0.4601], ["Sb", 0.1183, 0.3771, 0.4102], ["Sb", 0.3821, 0.1194, 0.4061], ["Sb", 0.1076, 0.8898, 0.4132], ["Sb", 0.3714, 0.629, 0.4097], ["Sb", 0.6291, 0.3738, 0.4115], ["Sb", 0.8615, 0.1345, 0.4135], ["Sb", 0.6233, 0.8742, 0.4134], ["Sb", 0.8653, 0.6233, 0.4141], ["Ga", 0.9939, 0.2486, 0.3647], ["Ga", 0.244, 0.9887, 0.3642], ["Ga", 0.9971, 0.7513, 0.3665], ["Ga", 0.2509, 0.4981, 0.3641], ["Ga", 0.503, 0.256, 0.3636], ["Ga", 0.751, 0.9966, 0.366], ["Ga", 0.4983, 0.7541, 0.3647], ["Ga", 0.7528, 0.498, 0.3647], ["Sb", 0.125, 0.125, 0.3185], ["Sb", 0.375, 0.375, 0.3185], ["Sb", 0.125, 0.625, 0.3185], ["Sb", 0.375, 0.875, 0.3185], ["Sb", 0.625, 0.125, 0.3185], ["Sb", 0.875, 0.375, 0.3185], ["Sb", 0.625, 0.625, 0.3185], ["Sb", 0.875, 0.875, 0.3185], ["Ga", 0.0, 0.0, 0.273], ["Ga", 0.25, 0.25, 0.273], ["Ga", 0.0, 0.5, 0.273], ["Ga", 0.25, 0.75, 0.273], ["Ga", 0.5, 0.0, 0.273], ["Ga", 0.75, 0.25, 0.273], ["Ga", 0.5, 0.5, 0.273], ["Ga", 0.75, 0.75, 0.273], ["Sb", 0.125, 0.375, 0.2275], ["Sb", 0.375, 0.125, 0.2275], ["Sb", 0.125, 0.875, 0.2275], ["Sb", 0.375, 0.625, 0.2275], ["Sb", 0.625, 0.375, 0.2275], ["Sb", 0.875, 0.125, 0.2275], ["Sb", 0.625, 0.875, 0.2275], ["Sb", 0.875, 0.625, 0.2275], ["Ga", 0.0, 0.25, 0.182], ["Ga", 0.25, 0.0, 0.182], ["Ga", 0.0, 0.75, 0.182], ["Ga", 0.25, 0.5, 0.182], ["Ga", 0.5, 0.25, 0.182], ["Ga", 0.75, 0.0, 0.182], ["Ga", 0.5, 0.75, 0.182], ["Ga", 0.75, 0.5, 0.182], ["Sb", 0.125, 0.125, 0.1365], ["Sb", 0.375, 0.375, 0.1365], ["Sb", 0.125, 0.625, 0.1365], ["Sb", 0.375, 0.875, 0.1365], ["Sb", 0.625, 0.125, 0.1365], ["Sb", 0.875, 0.375, 0.1365], ["Sb", 0.625, 0.625, 0.1365], ["Sb", 0.875, 0.875, 0.1365], ["Ga", 0.9964, 0.0031, 0.0908], ["Ga", 0.2514, 0.2481, 0.0942], ["Ga", 0.9995, 0.4984, 0.0879], ["Ga", 0.2501, 0.7489, 0.0897], ["Ga", 0.5046, 0.9974, 0.0893], ["Ga", 0.754, 0.2487, 0.0891], ["Ga", 0.4968, 0.5052, 0.0911], ["Ga", 0.7499, 0.7498, 0.0867], ["Sb", 0.1241, 0.354, 0.0468], ["Sb", 0.3814, 0.1371, 0.0483], ["Sb", 0.1188, 0.8739, 0.046], ["Sb", 0.3811, 0.6328, 0.0422], ["Sb", 0.6261, 0.3842, 0.0468], ["Sb", 0.886, 0.1304, 0.0414], ["Sb", 0.6202, 0.8747, 0.0393], ["Sb", 0.8763, 0.6232, 0.0387], ["Ga", 0.0511, 0.2063, 0.9878], ["Ga", 0.2462, 0.012, 0.0104], ["Ga", 0.9718, 0.7849, 0.9971], ["Ga", 0.2703, 0.4734, 0.0104], ["Ga", 0.4854, 0.2818, 0.002], ["Ga", 0.7771, 0.9817, 0.0004], ["Ga", 0.5218, 0.7284, 0.9895], ["Ga", 0.7118, 0.5301, 0.9975], ["O", 0.3545, 0.0641, 0.6543], ["O", 0.7839, 0.7848, 0.5034], ["O", 0.5675, 0.5594, 0.7847], ["Ti", 0.545, 0.2063, 0.8235], ["O", 0.1413, 0.2911, 0.9492], ["O", 0.2572, 0.5693, 0.7319], ["Ta", 0.6307, 0.298, 0.6772], ["O", 0.244, 0.6288, 0.8646], ["O", 0.1011, 0.366, 0.8357], ["O", 0.6726, 0.5607, 0.6325], ["O", 0.4595, 0.9861, 0.5052], ["O", 0.6387, 0.0952, 0.7972], ["O", 0.9592, 0.2893, 0.7927], ["O", 0.1271, 0.558, 0.5721], ["O", 0.0167, 0.6302, 0.7493], ["O", 0.1448, 0.9549, 0.66], ["O", 0.8754, 0.707, 0.8764], ["Ta", 0.6172, 0.119, 0.9236], ["O", 0.1654, 0.5225, 0.794], ["Ti", 0.1039, 0.4435, 0.5395], ["O", 0.9864, 0.9532, 0.4961], ["O", 0.1645, 0.5119, 0.9727], ["O", 0.5555, 0.2104, 0.9605], ["O", 0.7583, 0.7807, 0.6657], ["Ti", 0.007, 0.9274, 0.5468], ["Ta", 0.0603, 0.0757, 0.675], ["Ta", 0.5492, 0.0504, 0.5421], ["Ti", 0.3072, 0.4578, 0.7737], ["Ta", 0.3333, 0.2094, 0.6782], ["Ti", 0.8229, 0.3752, 0.923], ["Ti", 0.1575, 0.6636, 0.7549], ["Ta", 0.7954, 0.6573, 0.632], ["O", 0.1974, 0.7517, 0.7961], ["Ti", 0.4385, 0.6965, 0.6447], ["O", 0.3872, 0.3902, 0.9777], ["O", 0.8707, 0.7936, 0.7394], ["Ti", 0.8897, 0.2667, 0.622], ["O", 0.7759, 0.0129, 0.7348], ["O", 0.1317, 0.7483, 0.632], ["O", 0.3614, 0.5704, 0.9307], ["Ti", 0.5429, 0.4894, 0.8371], ["Ti", 0.7077, 0.9883, 0.8289], ["O", 0.1709, 0.1034, 0.9744], ["O", 0.8463, 0.4464, 0.8762], ["O", 0.6251, 0.8742, 0.7367], ["Ta", 0.5452, 0.4964, 0.6051], ["O", 0.966, 0.1463, 0.9455], ["O", 0.5213, 0.0004, 0.9254], ["O", 0.3043, 0.6704, 0.6676], ["O", 0.5689, 0.0163, 0.6794], ["O", 0.8638, 0.8745, 0.9833], ["O", 0.8786, 0.4729, 0.756], ["O", 0.6952, 0.6439, 0.7278], ["O", 0.8731, 0.1825, 0.5742], ["Ti", 0.3662, 0.4867, 0.5225], ["O", 0.1533, 0.1981, 0.6784], ["Ta", 0.8628, 0.6237, 0.7397], ["O", 0.2271, 0.4361, 0.5114], ["Ta", 0.4567, 0.9562, 0.645], ["O", 0.0683, 0.7902, 0.5537], ["Ta", 0.3841, 0.9144, 0.9294], ["O", 0.3491, 0.9339, 0.9814], ["O", 0.9105, 0.947, 0.9025], ["O", 0.5741, 0.3514, 0.8178], ["O", 0.3083, 0.1427, 0.7298], ["O", 0.9881, 0.0281, 0.7203], ["O", 0.6016, 0.6329, 0.4802], ["O", 0.4498, 0.4328, 0.4858], ["O", 0.4126, 0.8493, 0.8676], ["O", 0.4242, 0.4692, 0.7318], ["Ti", 0.117, 0.3643, 0.6809], ["O", 0.351, 0.8867, 0.703], ["O", 0.2709, 0.8032, 0.9173], ["O", 0.7259, 0.0471, 0.8766], ["Ta", 0.9766, 0.8142, 0.8964], ["Ti", 0.3779, 0.9186, 0.7559], ["Ta", 0.8994, 0.2904, 0.5369], ["O", 0.4793, 0.2465, 0.6812], ["O", 0.9585, 0.1208, 0.6406], ["O", 0.1715, 0.4936, 0.6596], ["O", 0.4773, 0.653, 0.857], ["O", 0.2934, 0.032, 0.9105], ["Ti", 0.1544, 0.8833, 0.8117], ["O", 0.4813, 0.0214, 0.7549], ["O", 0.4126, 0.4191, 0.5709], ["O", 0.8764, 0.9075, 0.568], ["O", 0.0393, 0.9074, 0.7822], ["O", 0.9314, 0.6402, 0.6067], ["Ta", 0.3689, 0.4135, 0.9202], ["O", 0.9519, 0.3906, 0.9502], ["O", 0.3215, 0.2513, 0.6213], ["O", 0.6263, 0.8661, 0.8327], ["O", 0.2682, 0.97, 0.7889], ["Ti", 0.1323, 0.169, 0.5324], ["O", 0.3461, 0.2552, 0.9163], ["Ta", 0.224, 0.8183, 0.6686], ["O", 0.9819, 0.5369, 0.8255], ["O", 0.8108, 0.6385, 0.7961], ["O", 0.3544, 0.8354, 0.6301], ["O", 0.9825, 0.4431, 0.5068], ["O", 0.8385, 0.9518, 0.807], ["O", 0.7325, 0.4447, 0.9529], ["O", 0.5423, 0.8131, 0.6551], ["Ti", 0.5432, 0.6626, 0.5341], ["O", 0.2778, 0.2162, 0.5399], ["O", 0.5789, 0.3577, 0.6261], ["O", 0.5112, 0.6639, 0.7004], ["O", 0.406, 0.1727, 0.8123], ["O", 0.7638, 0.266, 0.6524], ["O", 0.9343, 0.1536, 0.8611], ["O", 0.6062, 0.1261, 0.4844], ["O", 0.9971, 0.3341, 0.6525], ["O", 0.3875, 0.4837, 0.8145], ["O", 0.6861, 0.9914, 0.5454], ["Ti", 0.0503, 0.2199, 0.8332], ["Ti", 0.38, 0.2652, 0.5737], ["Ti", 0.0916, 0.4354, 0.9382], ["O", 0.2818, 0.3558, 0.6913], ["O", 0.742, 0.0534, 0.9514], ["Ti", 0.0654, 0.6838, 0.59], ["O", 0.622, 0.6298, 0.9777], ["O", 0.5886, 0.7952, 0.5394], ["O", 0.1143, 0.6185, 0.4704], ["O", 0.226, 0.429, 0.8951], ["Ta", 0.3591, 0.691, 0.8966], ["O", 0.6485, 0.1925, 0.7192], ["O", 0.4652, 0.7709, 0.9395], ["O", 0.7439, 0.7395, 0.5894], ["O", 0.4351, 0.8039, 0.7832], ["O", 0.6763, 0.5498, 0.8514], ["O", 0.4345, 0.5234, 0.6491], ["O", 0.4842, 0.4292, 0.8868], ["Ta", 0.868, 0.1029, 0.908], ["O", 0.5605, 0.1819, 0.8748], ["O", 0.0261, 0.7677, 0.9442], ["O", 0.5007, 0.99, 0.5938], ["O", 0.0501, 0.5395, 0.8981], ["O", 0.4838, 0.6536, 0.596], ["O", 0.3984, 0.6301, 0.5215], ["Ti", 0.28, 0.1699, 0.782], ["O", 0.776, 0.2913, 0.5055], ["Ta", 0.8999, 0.9332, 0.7557], ["O", 0.1378, 0.1457, 0.7998], ["Ta", 0.5599, 0.5387, 0.7322], ["Ta", 0.8298, 0.5815, 0.8473], ["O", 0.1582, 0.1233, 0.4767], ["O", 0.1419, 0.1812, 0.8775], ["O", 0.163, 0.7715, 0.7163], ["Ta", 0.624, 0.045, 0.7325], ["O", 0.5048, 0.1912, 0.5607], ["O", 0.6011, 0.529, 0.5549], ["Ti", 0.3039, 0.5136, 0.6817], ["Ti", 0.4993, 0.7882, 0.8319], ["Ta", 0.2233, 0.167, 0.9221], ["O", 0.8835, 0.3794, 0.5847], ["O", 0.2704, 0.3163, 0.7767], ["O", 0.9874, 0.19, 0.5051], ["Ta", 0.6383, 0.7697, 0.6996], ["O", 0.0896, 0.8488, 0.8613], ["O", 0.0804, 0.396, 0.7314], ["O", 0.8628, 0.6047, 0.6841], ["O", 0.6432, 0.4227, 0.7083], ["O", 0.0998, 0.0507, 0.5595], ["Ti", 0.745, 0.8458, 0.5488], ["Ta", 0.1401, 0.5138, 0.8553], ["O", 0.0781, 0.3029, 0.5574], ["O", 0.768, 0.2308, 0.914], ["Ta", 0.0099, 0.4264, 0.7812]]}, "definitions": "The barrier for holes is the channel's valence edge less the insulator's, and that for electrons is the insulator's conduction edge less the channel's. By our own rule, the glass's valence edge passes over one filled level for every 20 anions, which in oxides usually puts it 0.2 to 0.7 eV under the highest, and with nitrogen can put it further. Its conduction edge passes over up to as many empty levels that are spread over fewer than ten atoms.", "run_times": ["r²SCAN and HSE06 on the channel's crystal in our DFT code (8 atoms): 64 s on 16 vCPUs (AMD EPYC).", "melt, quench and vibrations of the glass with PET-MAD, 6 runs (104 atoms): 1,567 to 2,513 s each on 4 vCPUs (AMD EPYC).", "r²SCAN relaxation of the glass in our DFT code, 6 runs (104 atoms): 155 to 322 s each on 16 vCPUs (AMD EPYC, Intel Xeon).", "levels of the glass in our DFT code, once with HSE06 and twice with dielectric-dependent PBE0, 6 runs (104 atoms): 269 to 443 s each on 16 vCPUs (AMD EPYC, Intel Xeon).", "melt and quench of the insulator on the channel with PET-MAD, 10 runs (256 atoms): 718 to 1,366 s each on 16 vCPUs (AMD EPYC, Intel Xeon).", "r²SCAN relaxation of the stack in our DFT code, 10 runs (256 atoms): 258 to 1,908 s each on 16 vCPUs (AMD EPYC, Intel Xeon)."]}